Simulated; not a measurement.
{"formula": "La2Pt4Si3Sb", "space_group": "P-4m2", "property": "plasma frequency and Fermi velocity", "method": {"name": "r²SCAN", "program": "The DFT code and BoltzTraP2 26.3.1", "known_error": "In our tests on 28 metals, its plasma frequencies missed the measured ones by 13% in the median and were mostly too high, most of all in the magnets Fe and FeSn, at 1.7 and 2.6 times the measured."}, "notes": ["BoltzTraP2 interpolated the bands from 660 irreducible k-points. The sums over the Fermi surface are at 300 K, without spin–orbit coupling. The plasma frequency is Drude's, unscreened. All electrons are taken to have one mean free path λ, which isn't calculated. Correlations that make electrons heavier are left out."], "values": {"plasma_frequency_eV": 4.4, "rms_fermi_velocity_1e5_m_per_s": 5.25, "resistivity_times_mean_free_path_1e-16_ohm_m2": 14.3, "lowest_plasma_frequency_eV": 3.06, "highest_plasma_frequency_eV": 4.93, "resistivity_times_mean_free_path_along_best_axis_1e-16_ohm_m2": 12.0, "resistivity_times_mean_free_path_along_worst_axis_1e-16_ohm_m2": 23.3}, "structure": {"cell": {"a": 4.394, "c": 10.077}, "sites": [["La", "2g", 0, 0.5, 0.2428], ["Pt", "1a", 0, 0, 0], ["Pt", "1b", 0.5, 0.5, 0], ["Pt", "2g", 0, 0.5, 0.6382], ["Si", "1c", 0.5, 0.5, 0.5], ["Si", "2g", 0, 0.5, 0.8792], ["Sb", "1d", 0, 0, 0.5]], "relaxed_in": "r²SCAN", "starting_structure": "a calculated one from the Alexandria database"}, "ground_state": {"method": "r²SCAN", "program": "dft", "energy_above_hull_meV_per_atom": 83, "magnetic_order": "none"}, "notes_on_the_results": {"notes": ["The plasma frequency is 4.93 eV in the ab plane and 3.06 along c, with a root mean square of 4.40. On their own k-mesh, these sums have 0.52 states per eV and atom at the Fermi level.", "The resistivity times λ is 12.0 × 10⁻¹⁶ Ω m² in the ab plane and 23.3 along c, with a harmonic mean of 14.3."]}, "run_times": {"this_property": ["r²SCAN single point with band energies (10 atoms, 256 k-points, bands at 50 k-points): 25 s on 4 vCPUs (AMD EPYC).", "r²SCAN single point with band energies, 6 runs (10 atoms, 256 k-points): from 17 s (bands at 270 k-points) to 34 s (bands at 660 k-points) on 16 vCPUs (AMD EPYC), summing to 2.9 min.", "BoltzTraP2, band interpolation and Boltzmann transport, 4 runs (10 atoms, 6 bands): from 4 s (50 irreducible k-points) to 9 s (660 irreducible k-points) on 4 vCPUs (AMD EPYC), summing to 22 s.", "Together these used 49 vCPU-minutes."]}}